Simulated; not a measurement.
{"formula": "Ag5OF5", "space_group": "C2/m", "property": "plasma frequency and Fermi velocity", "method": {"name": "r²SCAN", "program": "The DFT code and BoltzTraP2 26.3.1", "known_error": "In our tests on 28 metals, its plasma frequencies missed the measured ones by 13% in the median and were mostly too high, most of all in the magnets Fe and FeSn, at 1.7 and 2.6 times the measured."}, "notes": ["BoltzTraP2 interpolated the bands from 516 irreducible k-points. The sums over the Fermi surface are at 300 K, without spin–orbit coupling. The plasma frequency is Drude's, unscreened. All electrons are taken to have one mean free path λ, which isn't calculated. Correlations that make electrons heavier are left out.", "These are the figures of the magnetic order that is given, and can change much with that order.", "The remaining notes are on the crystal's structure and ground state.", "Without a U, r²SCAN can turn an insulating oxide or halide with moments into a metal.", "r²SCAN can give a metal moments that are too large, or that the real one lacks, and can choose the wrong order."], "caution": "The crystal's structure or ground state is in some doubt; see the notes after the results.", "structure": {"cell": {"a": 10.681, "b": 4.904, "c": 6.642, "beta": 108.25}, "sites": [["Ag", "2a", 0, 0, 0], ["Ag", "4i", 0.3426, 0, 0.6828], ["Ag", "4i", 0.3533, 0, 0.1691], ["O", "2b", 0, 0.5, 0], ["F", "2d", 0, 0.5, 0.5], ["F", "4i", 0.1771, 0, 0.8549], ["F", "4i", 0.2018, 0, 0.3431]], "relaxed_in": "r²SCAN", "starting_structure": "a calculated one from the Alexandria database"}, "values": {"plasma_frequency_eV": 0.84, "rms_fermi_velocity_1e5_m_per_s": 1.06, "resistivity_times_mean_free_path_1e-16_ohm_m2": 80.5, "lowest_plasma_frequency_eV": 0.46, "highest_plasma_frequency_eV": 1.18, "resistivity_times_mean_free_path_along_best_axis_1e-16_ohm_m2": 46.5, "resistivity_times_mean_free_path_along_worst_axis_1e-16_ohm_m2": 199}, "ground_state": {"method": "r²SCAN", "program": "dft", "energy_above_hull_meV_per_atom": 63, "magnetic_order": "antiferromagnetic", "kind_of_order_is_decided_in_this_method": false}, "notes_on_the_results": {"notes": ["The plasma frequency is 1.18 eV along b, 0.71 at 6° from a and 0.46 at 6° from the normal to the ab plane, with a root mean square of 0.84. On their own k-mesh, these sums have 0.36 states per eV and atom at the Fermi level.", "The resistivity times λ is 46.5 × 10⁻¹⁶ Ω m² along b, 93.0 at 5° from a and 199 at 5° from the normal to the ab plane, with a harmonic mean of 80.5.", "The remaining notes are on the crystal's structure and ground state.", "The magnetic order is undecided, since the lowest states are too close to rank with confidence."]}, "run_times": {"this_property": ["r²SCAN single point with band energies, 8 runs (22 atoms, 288 k-points, spin-polarised): from 51 s (bands at 160 k-points) to 88 s (bands at 258 k-points) on 16 vCPUs (AMD EPYC), summing to 9.3 min.", "BoltzTraP2, band interpolation and Boltzmann transport, 3 runs (22 atoms, 12 bands): from 5 s (69 irreducible k-points) to 7 s (516 irreducible k-points) on 4 vCPUs (AMD EPYC), summing to 17 s.", "Together these used 2.5 vCPU-hours."]}}